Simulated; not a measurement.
{"formula": "Sc2GeSb", "space_group": "Cmcm", "property": "electric field gradients and quadrupole couplings", "method": {"name": "r²SCAN", "program": "dft", "known_error": "In our tests on 74 crystals, 83 quadrupole couplings of various elements lay typically 10% from the measured ones, and within 25% four times in five, though small ones can be far off."}, "notes": ["The gradients are for atoms at rest. Vzz is the tensor's principal value of largest size. A coupling is the size of eQVzz/h, for the isotope's tabulated quadrupole moment Q (Stone, IAEA, INDC(NDS)-0833, 2021). A site's number counts its element's sites in the structure's order.", "Spin–orbit coupling is left out, which can move the gradients at and beside Sb. In our tests it moved some heavy elements' by next to nothing, and Bi's in Bi₂Se₃ by over half."], "caution": "Some of these results are doubtful; see the notes after them.", "structure": {"cell": {"a": 4.139, "b": 21.841, "c": 3.938}, "sites": [["Sc", "4c", 0, 0.0589, 0.25], ["Sc", "4c", 0, 0.3242, 0.25], ["Ge", "4c", 0, 0.4568, 0.25], ["Sb", "4c", 0, 0.1885, 0.25]], "relaxed_in": "r²SCAN", "starting_structure": "a calculated one from the Alexandria database"}, "values": {"sites": {"Sc1": {"Vzz_1e21_V_per_m2": -1.22, "asymmetry": 0.36, "isotope": "45Sc", "quadrupole_coupling_size_MHz": 6.49, "highest_NQR_line_MHz": 1.37}, "Sc2": {"Vzz_1e21_V_per_m2": 1.68, "asymmetry": 0.1, "isotope": "45Sc", "quadrupole_coupling_size_MHz": 8.91, "highest_NQR_line_MHz": 1.91}, "Ge": {"Vzz_1e21_V_per_m2": -9.4, "asymmetry": 0.11, "isotope": "73Ge", "quadrupole_coupling_size_MHz": 44.6, "highest_NQR_line_MHz": 7.42}, "Sb": {"Vzz_1e21_V_per_m2": 2.3, "asymmetry": 0.14, "Vzz_axis": "along c", "isotope": "121Sb", "quadrupole_coupling_size_MHz": 30.2, "highest_NQR_line_MHz": 9.02}}}, "ground_state": {"method": "r²SCAN", "program": "dft", "energy_above_hull_meV_per_atom": 63, "magnetic_order": "none"}, "notes_on_the_results": {"notes": ["By Löwdin's projections, Sb's p orbital along the axis of Vzz holds 1.33 electrons, and the two across it 1.35 each on average. These counts move charge from anions to cations, so they compare only between sites with like neighbours, and to about 0.03 electron. In our tests an imbalance of under 0.2 electron followed the gradient poorly.", "At Sc1, Sc2 and Ge, a coarser mesh of k-points may change the gradient by up to a quarter, or by 0.04 × 10²¹ V/m² where it is small."]}, "run_times": {"this_property": ["r²SCAN single point with electric field gradients, 2 runs (8 atoms): 12 s (990 k-points) and 22 s (2,340 k-points) on 16 vCPUs (AMD EPYC).", "r²SCAN single point (8 atoms, 528 k-points): 31 s on 4 vCPUs (AMD EPYC).", "Together these used 11 vCPU-minutes."]}}